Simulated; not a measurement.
{"material": "amorphous Zr₀.₈Lu₀.₂O₁.₉ on GaN", "family": "amorphous insulators on GaN and silicon carbide", "design": {"channel": "GaN", "host": "Zr", "guest": "Lu", "share": 0.2, "nitrogen": 0}, "what": "one cell of amorphous Zr₀.₈Lu₀.₂O₁.₉", "formula": "Lu6Zr24O57", "method": "Quenched from the melt with the learned potential PET-MAD, which also gave the vibrations, and relaxed with its cell in r²SCAN (our DFT code). The gap with vibrations is from one snapshot, so its difference from the gap at rest is noisy. A gap is at Γ. It passes over one filled level for every 20 anions, and up to as many empty ones that are spread over fewer than ten atoms. The optical permittivity is from r²SCAN in VASP.", "check_against_measurements": {"summary": "Barriers for holes were compared with 18 photoemission values from three groups, mostly of simple oxides on GaN. A change of insulator within one group's values was 0.63 eV off, against 1.03 eV for predicting no change, but among the metal oxides alone it was hardly better than predicting no change. Barriers for electrons failed the same check (1.6 eV off, no better than no change), and oxynitrides, the interface's own dipole and the other properties are unchecked.", "properties": {"barrier for holes": {"bar": "missed, with an error in a change of 0.63 eV, where 0.5 was allowed and predicting no change gives 1.03", "least_change_taken_as_resolved": "0.65 eV"}}, "failed": {"barrier for electrons": "an error in a change of 1.63 eV, against a bar of 0.50 and 1.60 for predicting no change"}}, "known_limit": "Against 12 measured cases on GaN and SiC, ten of this method's conduction edges were within about 0.8 eV, as often high as low. MgO's was about 3 eV too low, and that of an oxide of Al and Ti 1.5 eV too high. So a change in the barrier for electrons between insulators was no better than predicting none.", "caveats": ["By our own rule, a cell is partly crystallised if its cations' strongest Bragg peak is over half a perfect crystal's. Glassy ones have 0.15 to 0.4 of it, and some lie between.", "The hybrid's gaps of these glasses can miss those of real films by about 2 eV either way. Silica's is 9.9 eV against a measured 8.9 (Afanas'ev and Stesmans, 2000), and MgO's barriers on GaN are 2.3 eV for holes and 0.1 for electrons, against a measured 1.2 and 2.8 (Supardan and colleagues, 2019)."], "quench_ps": 14.1, "partly_crystallised": true, "density_g_cm3": 5.668, "optical_permittivity_zz": 4.123, "gap_ev": {"r2scan": 4.348, "hse06": 5.458, "dielectric_dependent_pbe0": 6.151, "dielectric_dependent_pbe0_with_vibrations": 5.675}, "cations": {"Lu": {"anions_around": 7.0, "median_bond_angstrom": 2.267}, "Zr": {"anions_around": 6.333, "median_bond_angstrom": 2.132}}, "largest_force_left_ev_angstrom": 0.05, "structure_from_learned_potential": {"lattice_angstrom": [[10.654, 0.0, 0.0], [0.0, 10.654, 0.0], [0.0, 0.0, 10.654]], "sites_fractional": [["O", 0.1429, 0.6995, 0.2085], ["Lu", 0.8152, 0.5089, 0.3588], ["O", 0.075, 0.9072, 0.0683], ["O", 0.0837, 0.3991, 0.8757], ["Zr", 0.5903, 0.6402, 0.2046], ["O", 0.5557, 0.0195, 0.8987], ["O", 0.4036, 0.6337, 0.2506], ["O", 0.2114, 0.4229, 0.6728], ["Zr", 0.1456, 0.0376, 0.5355], ["O", 0.2665, 0.9223, 0.6372], ["Zr", 0.6336, 0.1438, 0.7622], ["Zr", 0.9413, 0.9991, 0.9532], ["O", 0.581, 0.5852, 0.662], ["O", 0.5514, 0.5354, 0.0165], ["Zr", 0.0271, 0.3083, 0.027], ["Zr", 0.124, 0.5166, 0.5314], ["O", 0.9854, 0.8957, 0.7959], ["Lu", 0.0285, 0.2738, 0.7117], ["O", 0.8553, 0.8199, 0.994], ["O", 0.1751, 0.1373, 0.3738], ["O", 0.899, 0.57, 0.008], ["O", 0.0037, 0.1632, 0.8896], ["Lu", 0.3578, 0.277, 0.7093], ["O", 0.9707, 0.9541, 0.2987], ["O", 0.5273, 0.8132, 0.711], ["Zr", 0.4572, 0.343, 0.9958], ["Zr", 0.1432, 0.0056, 0.2266], ["O", 0.0068, 0.3472, 0.518], ["O", 0.7858, 0.7646, 0.6696], ["O", 0.6505, 0.6312, 0.3863], ["O", 0.812, 0.2661, 0.6904], ["Zr", 0.3304, 0.7821, 0.3578], ["Zr", 0.9803, 0.7113, 0.0961], ["O", 0.0299, 0.8708, 0.5727], ["Zr", 0.8515, 0.9401, 0.6438], ["O", 0.5909, 0.2726, 0.1235], ["O", 0.6434, 0.8212, 0.1652], ["Zr", 0.4949, 0.6442, 0.836], ["O", 0.7882, 0.0329, 0.0935], ["O", 0.1914, 0.1692, 0.6594], ["O", 0.7132, 0.0704, 0.5988], ["O", 0.7232, 0.5106, 0.1805], ["O", 0.2418, 0.9142, 0.879], ["Zr", 0.6828, 0.4195, 0.6772], ["O", 0.7327, 0.3923, 0.4957], ["O", 0.96, 0.1019, 0.5648], ["O", 0.0706, 0.4344, 0.1654], ["O", 0.4557, 0.8006, 0.9597], ["Zr", 0.147, 0.8074, 0.7313], ["O", 0.3236, 0.3656, 0.1254], ["Zr", 0.6236, 0.745, 0.5524], ["Zr", 0.8121, 0.2142, 0.497], ["O", 0.8771, 0.73, 0.2538], ["O", 0.7352, 0.0961, 0.3406], ["O", 0.4834, 0.8198, 0.4457], ["O", 0.19, 0.9069, 0.3885], ["O", 0.842, 0.309, 0.043], ["O", 0.8641, 0.2997, 0.3105], ["Lu", 0.0287, 0.77, 0.397], ["Zr", 0.7358, 0.4637, 0.985], ["O", 0.0981, 0.7055, 0.923], ["O", 0.2825, 0.5985, 0.0186], ["Zr", 0.7851, 0.9144, 0.2831], ["Zr", 0.6597, 0.8768, 0.9732], ["Lu", 0.0731, 0.2992, 0.3276], ["Zr", 0.247, 0.5152, 0.1972], ["O", 0.4624, 0.0888, 0.6895], ["Zr", 0.7475, 0.204, 0.1794], ["O", 0.779, 0.0023, 0.829], ["O", 0.6367, 0.3269, 0.8741], ["O", 0.3062, 0.8979, 0.1818], ["Zr", 0.2077, 0.5413, 0.8387], ["O", 0.3753, 0.219, 0.894], ["Zr", 0.4098, 0.9407, 0.7836], ["O", 0.5493, 0.2951, 0.6524], ["O", 0.7992, 0.5026, 0.8043], ["O", 0.2088, 0.4414, 0.3746], ["O", 0.2129, 0.6791, 0.4692], ["Lu", 0.8832, 0.6816, 0.8254], ["Zr", 0.2624, 0.7936, 0.0242], ["O", 0.0717, 0.6264, 0.7026], ["O", 0.3107, 0.6957, 0.7751], ["O", 0.7677, 0.863, 0.4609], ["O", 0.6743, 0.7055, 0.897], ["O", 0.3954, 0.4656, 0.8362], ["O", 0.9651, 0.5917, 0.4562], ["O", 0.0692, 0.1683, 0.149]]}, "structure_after_r2scan": {"lattice_angstrom": [[10.523, -0.017, -0.037], [-0.017, 10.841, -0.074], [-0.037, -0.074, 10.66]], "sites_fractional": [["O", 0.1402, 0.6981, 0.2105], ["Lu", 0.8142, 0.4961, 0.3657], ["O", 0.0762, 0.905, 0.0692], ["O", 0.0798, 0.4001, 0.8738], ["Zr", 0.5974, 0.6392, 0.2048], ["O", 0.5528, 0.0213, 0.902], ["O", 0.408, 0.6354, 0.2486], ["O", 0.2098, 0.4249, 0.6717], ["Zr", 0.1442, 0.0353, 0.5364], ["O", 0.2642, 0.9214, 0.6395], ["Zr", 0.6332, 0.1434, 0.7655], ["Zr", 0.9438, 0.9975, 0.9516], ["O", 0.5835, 0.5845, 0.6599], ["O", 0.5641, 0.5416, 0.0132], ["Zr", 0.0436, 0.2956, 0.0215], ["Zr", 0.1232, 0.5187, 0.53], ["O", 0.9841, 0.8952, 0.7952], ["Lu", 0.0265, 0.2759, 0.7088], ["O", 0.8548, 0.8237, 0.9917], ["O", 0.1759, 0.134, 0.3772], ["O", 0.8919, 0.5762, 0.0127], ["O", 0.0089, 0.1576, 0.8839], ["Lu", 0.3532, 0.2772, 0.7128], ["O", 0.9707, 0.9556, 0.3009], ["O", 0.5221, 0.8124, 0.7029], ["Zr", 0.4589, 0.355, 0.9937], ["Zr", 0.146, 0.0019, 0.2289], ["O", 0.0054, 0.3511, 0.5163], ["O", 0.7873, 0.7663, 0.6659], ["O", 0.6552, 0.6272, 0.3884], ["O", 0.8108, 0.2673, 0.6905], ["Zr", 0.3316, 0.7806, 0.3568], ["Zr", 0.9774, 0.7168, 0.096], ["O", 0.0275, 0.872, 0.5715], ["Zr", 0.8491, 0.9413, 0.6441], ["O", 0.6047, 0.2872, 0.1145], ["O", 0.6423, 0.8205, 0.1658], ["Zr", 0.4982, 0.6482, 0.8306], ["O", 0.7876, 0.0324, 0.0927], ["O", 0.1891, 0.1704, 0.6565], ["O", 0.7091, 0.0717, 0.5995], ["O", 0.7287, 0.5066, 0.1859], ["O", 0.2392, 0.9101, 0.879], ["Zr", 0.6767, 0.4152, 0.6801], ["O", 0.7265, 0.384, 0.4978], ["O", 0.9568, 0.1014, 0.5646], ["O", 0.0803, 0.4215, 0.161], ["O", 0.4541, 0.8026, 0.9563], ["Zr", 0.1437, 0.8053, 0.7303], ["O", 0.346, 0.3765, 0.1404], ["Zr", 0.6257, 0.7424, 0.5498], ["Zr", 0.8065, 0.2093, 0.4972], ["O", 0.8736, 0.7389, 0.2514], ["O", 0.7295, 0.0974, 0.3376], ["O", 0.4881, 0.8191, 0.4404], ["O", 0.1922, 0.9056, 0.3904], ["O", 0.8566, 0.303, 0.0465], ["O", 0.867, 0.2932, 0.3123], ["Lu", 0.0265, 0.7693, 0.396], ["Zr", 0.7433, 0.4519, 0.9936], ["O", 0.0947, 0.7056, 0.9207], ["O", 0.278, 0.5966, 0.0189], ["Zr", 0.7819, 0.9173, 0.2843], ["Zr", 0.6573, 0.8819, 0.9768], ["Lu", 0.0785, 0.2955, 0.3281], ["Zr", 0.2483, 0.5163, 0.1989], ["O", 0.4555, 0.0917, 0.7004], ["Zr", 0.7516, 0.2025, 0.1777], ["O", 0.7783, 0.005, 0.8277], ["O", 0.6352, 0.3209, 0.8727], ["O", 0.3076, 0.8917, 0.1826], ["Zr", 0.2042, 0.5429, 0.837], ["O", 0.354, 0.2376, 0.9035], ["Zr", 0.408, 0.9374, 0.7836], ["O", 0.544, 0.2917, 0.6523], ["O", 0.7892, 0.5024, 0.8114], ["O", 0.2082, 0.4431, 0.3747], ["O", 0.2136, 0.6793, 0.469], ["Lu", 0.8746, 0.6807, 0.8264], ["Zr", 0.2626, 0.7914, 0.0229], ["O", 0.068, 0.6262, 0.7008], ["O", 0.3086, 0.6948, 0.7753], ["O", 0.7655, 0.8676, 0.4613], ["O", 0.6726, 0.7221, 0.886], ["O", 0.3992, 0.472, 0.8354], ["O", 0.9639, 0.5928, 0.4522], ["O", 0.0797, 0.161, 0.1477]]}, "run_times": ["r²SCAN and HSE06 on the channel's crystal in our DFT code (4 atoms): 11 s on 16 vCPUs (Intel Xeon).", "melt, quench and vibrations of the glass with PET-MAD, 6 runs (87 atoms): 1,240 to 1,305 s each on 4 vCPUs (AMD EPYC).", "r²SCAN relaxation of the glass in our DFT code, 6 runs (87 atoms): 275 to 957 s each on 16 vCPUs (Intel Xeon).", "levels of the glass in our DFT code, once with HSE06 and twice with dielectric-dependent PBE0, 6 runs (87 atoms): 251 to 501 s each on 16 vCPUs (Intel Xeon).", "melt and quench of the insulator on the channel with PET-MAD, 10 runs (293 atoms): 653 to 1,608 s each on 16 vCPUs (AMD EPYC, Intel Xeon).", "r²SCAN relaxation of the stack in our DFT code, 10 runs (383 atoms): 479 to 1,152 s each on 16 vCPUs (Intel Xeon)."]}